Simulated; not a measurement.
{"material": "Ti₂In₅ on Si(001)", "family": "metallic compounds on silicon and germanium", "design": {"semiconductor": "Si", "face": "(001)", "contact": "Ti2In5"}, "name": "Ti₂In₅ on Si(001)", "semiconductor": "Si", "semiconductor_face": "(001)", "contact": "Ti2In5", "contact_structure": "relaxed from COD 7222709", "contact_space_group": "P4/mbm", "spin": "none, so any magnetic order is left out", "terminating_element": null, "segregated_element": null, "method": "Periodic cells of alternating semiconductor and contact, each with two interfaces and its own orientation of the contact, which takes the strain. The learned potential PET-MAD chose each cell's endings and arrangement. Our DFT code then relaxed all but the semiconductor's middle in r²SCAN (PAW, 480 eV). A barrier joins r²SCAN's Fermi level to the bulk's HSE06 band edges through the electrostatic potential in that middle, with spin–orbit coupling in the valence edge. It and the interface energy are means of the cell's two interfaces. The interface energy is against the bulk semiconductor and the strained contact, whose strain energy is the learned potential's, at the chemical potentials given, which are in the middle of any range that is left free, and against the pure element for any added atoms. That with no reservoir has each cell at the potentials that favour it least, of those that the two crystals allow. A relaxation has settled once its forces are under 0.12 eV/Å and the next step promises under 0.03 eV, or once they are under 0.35 eV/Å and two steps have gained under 0.03 eV.", "check_against_measurements": {"summary": "This method failed its comparison with measurements on such contacts. Against published barriers of 12 compound contacts on Si and Ge, half of them sputtered nitrides and most with one reading, it was 0.30 eV off (root mean square). The difference between two contacts was 0.36 eV off, which is worse than the 0.26 eV of predicting none, and had the right sign in only 7 of 18 pairs that differ by 0.2 eV or more. Three of the nitrides, including the worst miss, had an amorphous layer at the interface, which the calculation lacks, but it fails without them too. SiGe and interface energies are unchecked. So these values are this method's, and aren't known to be a real contact's.", "properties": {}}, "notes": ["with one cell, the barrier is that of the arrangement found, and another search could give a different one", "every interface is clean and at 0 K; the search lets the outer 3 to 4 Å of each crystal mix, which for a reactive metal can take up most or all of the contact, as that may be only 11 Å thick", "the search is short and can miss the lowest arrangement, and the barriers have no image lowering or band bending", "the k-mesh is shifted to leave out the zone's centre, so states at a band's very edge aren't sampled; a negative barrier means that the Fermi level lies in the band, and its size is rough", "VASP supplied the band edges' small steps from the k-mesh to the true extrema, and the spin–orbit shift"], "electron_barrier_eV": 0.43, "hole_barrier_eV": 0.69, "hse06_band_gap_eV": 1.12, "interface_energy_J_per_m2": 0.94, "interface_energy_with_no_reservoir_J_per_m2": 1.16, "values_are": "means over the cells", "cells_without_a_result": 0, "barrier_standard_error_eV": 0.14, "barrier_standard_error_is": "from the 0.14 eV by which such a contact's cells usually scatter", "chemical_potentials_against_the_elements_eV": {"Si": 0.0, "Ti": -0.43, "In": -0.17}, "cells": [{"contact_face": "(100)", "contact_strains_percent": [3.9, -5.0], "area_angstrom2": 88.8, "formula": "In36Si105Ti20", "electron_barrier_eV": 0.43, "hole_barrier_eV": 0.69, "interface_energy_J_per_m2": 0.94, "rough_electron_barriers_at_the_semiconductors_upper_and_lower_faces_from_the_field_in_its_middle_eV": [0.29, 0.56], "depth_of_the_deepest_atom_whose_bonding_differs_from_the_bulks_angstrom": 4.1, "k_mesh": [4, 4, 1], "largest_force_eV_per_angstrom": 0.091, "relaxation_settled": true, "thickest_mixed_layer_angstrom": 0.7, "contact_atoms": 56, "contact_atoms_over_3.6_angstrom_from_the_semiconductors": 30, "structure_from_the_learned_potential": {"lattice_angstrom": [[3.846, 7.693, 0.0], [-7.693, 7.693, 0.0], [-0.99, -4.359, 36.454]], "species": ["In", "In", "In", "In", "In", "In", "Ti", "Ti", "In", "In", "Ti", "In", "In", "In", "In", "Ti", "Ti", "Ti", "Si", "Si", "Ti", "Si", "Si", "Si", "Si", "Si", "Si", "Si", "Si", "Si", "Si", "Si", "Si", "Si", "Si", "Si", "Si", "Si", "Si", "Si", "Si", "Si", "Si", "Si", "Si", "Si", "Si", "Si", "Si", "Si", "Si", "Si", "Si", "Si", "Si", "Si", "Si", "Si", "Si", "Si", "Si", "Si", "Si", "Si", "Si", "Si", "Si", "Si", "Si", "Si", "Si", "Si", "Si", "Si", "Si", "Si", "Si", "Si", "Si", "Si", "Si", "Si", "Si", "Si", "Si", "Si", "Si", "Si", "Si", "Si", "Si", "Si", "Si", "Si", "Si", "Si", "Si", "Si", "Si", "Si", "Si", "Si", "Si", "Si", "Si", "Si", "Si", "Si", "Si", "Si", "Si", "Si", "Si", "Si", "Si", "Si", "Si", "Si", "Si", "Si", "Si", "Ti", "Si", "Si", "Si", "In", "Ti", "Ti", "Ti", "In", "In", "Ti", "In", "In", "Ti", "In", "Ti", "In", "In", "In", "In", "In", "In", "In", "In", "In", "Ti", "Ti", "Ti", "In", "In", "In", "In", "In", "In", "Ti", "Ti", "Ti", "In", "In", "In"], "cartesian_positions_angstrom": [[-3.754, 7.792, -17.488], [-2.396, 10.341, -17.427], [-5.02, 5.253, -17.375], [-1.102, 6.341, -16.775], [0.234, 8.891, -16.648], [-2.526, 3.843, -16.632], [-4.688, 9.933, -15.751], [-3.459, 12.486, -15.66], [-0.163, 2.385, -15.597], [2.666, 7.42, -15.461], [-5.991, 7.414, -15.426], [1.323, 4.857, -15.415], [-3.158, 7.444, -14.571], [-1.821, 9.936, -14.418], [-4.552, 4.928, -14.32], [0.032, 7.315, -14.116], [-1.366, 4.936, -14.086], [1.028, 10.243, -13.8], [-6.088, 9.548, -13.583], [-4.322, 11.197, -13.576], [-4.256, 13.613, -13.03], [-5.796, 7.4, -12.762], [2.064, 8.158, -12.748], [-0.375, 2.92, -12.601], [0.785, 5.172, -12.515], [-1.769, 6.748, -12.338], [-0.545, 11.573, -11.642], [-3.046, 11.479, -11.545], [-3.818, 7.613, -11.466], [0.079, 7.886, -11.436], [-3.79, 15.36, -11.27], [-0.049, 2.077, -10.305], [0.117, 5.827, -10.29], [-3.77, 9.628, -10.225], [-3.895, 5.683, -10.168], [-0.091, 9.786, -10.165], [-3.849, 13.309, -10.169], [-5.774, 9.711, -8.946], [-1.873, 5.702, -8.934], [-1.944, 1.988, -8.894], [1.928, 5.737, -8.815], [-1.931, 13.459, -8.787], [-1.947, 9.596, -8.755], [-5.783, 7.758, -7.534], [1.938, 7.72, -7.53], [-1.907, 7.622, -7.501], [-1.905, 3.853, -7.479], [-5.774, 11.536, -7.459], [-1.942, 11.537, -7.427], [3.848, 7.711, -6.14], [-0.001, 3.841, -6.107], [0.015, 7.685, -6.138], [0.01, 11.543, -6.116], [-3.851, 7.691, -6.149], [-3.86, 11.537, -6.094], [0.0, 1.923, -4.76], [0.0, 5.77, -4.76], [0.0, 9.616, -4.76], [-3.846, 5.77, -4.76], [-3.846, 9.616, -4.76], [-3.846, 13.462, -4.76], [-1.923, 13.462, -3.4], [-5.77, 9.616, -3.4], [1.923, 5.77, -3.4], [1.923, 9.616, -3.4], [-1.923, 5.77, -3.4], [-1.923, 9.616, -3.4], [-5.77, 7.693, -2.04], [-5.77, 11.539, -2.04], [1.923, 7.693, -2.04], [-1.923, 3.846, -2.04], [-1.923, 7.693, -2.04], [-1.923, 11.539, -2.04], [0.0, 11.539, -0.68], [-3.846, 7.693, -0.68], [-3.846, 11.539, -0.68], [3.846, 7.693, -0.68], [0.0, 3.846, -0.68], [0.0, 7.693, -0.68], [-3.846, 5.77, 0.68], [-3.846, 9.616, 0.68], [-3.846, 13.462, 0.68], [0.0, 1.923, 0.68], [0.0, 5.77, 0.68], [0.0, 9.616, 0.68], [1.923, 9.616, 2.04], [-1.923, 5.77, 2.04], [-1.923, 9.616, 2.04], [-1.923, 13.462, 2.04], [-5.77, 9.616, 2.04], [1.923, 5.77, 2.04], [-1.923, 3.846, 3.4], [-1.923, 7.693, 3.4], [-1.923, 11.539, 3.4], [-5.77, 7.693, 3.4], [-5.77, 11.539, 3.4], [1.923, 7.693, 3.4], [3.846, 7.693, 4.76], [0.0, 3.846, 4.76], [0.0, 7.693, 4.76], [0.0, 11.539, 4.76], [-3.846, 7.693, 4.76], [-3.846, 11.539, 4.76], [0.015, 1.911, 6.123], [0.01, 5.786, 6.176], [-0.018, 9.6, 6.122], [-3.848, 5.768, 6.088], [-3.876, 9.606, 6.109], [-3.872, 13.48, 6.103], [-1.938, 13.468, 7.409], [1.918, 9.57, 7.482], [-1.981, 5.849, 7.481], [-5.763, 9.62, 7.503], [-1.96, 9.511, 7.482], [1.979, 5.803, 7.554], [-1.827, 3.849, 8.737], [-2.035, 11.531, 8.698], [-5.5, 7.655, 8.777], [-5.476, 11.531, 8.869], [1.952, 7.724, 8.991], [-2.262, 7.678, 9.032], [-0.105, 9.449, 9.358], [-3.833, 4.222, 9.828], [0.07, 4.426, 9.947], [-0.1, 6.945, 10.055], [0.201, 0.493, 10.652], [-5.63, 5.712, 10.702], [-3.186, 10.81, 10.803], [-4.198, 8.117, 10.843], [-4.724, 13.253, 11.206], [-5.979, 10.477, 11.367], [1.358, 8.102, 11.878], [-2.793, 5.734, 11.9], [-1.603, 8.326, 11.998], [-1.187, 3.094, 12.022], [-0.315, 10.797, 12.187], [0.101, 5.602, 12.255], [-5.303, 7.074, 13.335], [-2.741, 12.219, 13.372], [-3.979, 9.633, 13.46], [-0.211, 0.838, 13.806], [2.294, 6.019, 14.084], [0.982, 3.443, 14.115], [1.125, 10.021, 14.639], [-1.555, 4.941, 14.672], [-0.269, 7.511, 14.633], [-3.085, 14.069, 15.747], [-5.664, 8.91, 15.769], [-4.362, 11.487, 15.808], [-1.374, 11.451, 16.018], [-3.96, 6.329, 16.05], [-2.672, 8.887, 16.122], [-0.736, 1.215, 16.911], [0.541, 3.79, 17.074], [1.793, 6.374, 17.051], [-2.419, 3.802, 17.244], [-1.139, 6.382, 17.284], [0.128, 8.944, 17.236], [-3.488, 12.612, 18.344], [-5.995, 7.453, 18.32], [-4.719, 10.02, 18.363]]}, "structure_relaxed_in_r2scan": {"lattice_angstrom": [[3.846, 7.693, 0.0], [-7.693, 7.693, 0.0], [-1.006, -4.367, 36.488]], "species": ["In", "In", "In", "In", "In", "In", "Ti", "Ti", "In", "In", "Ti", "In", "In", "In", "In", "Ti", "Ti", "Ti", "Si", "Si", "Ti", "Si", "Si", "Si", "Si", "Si", "Si", "Si", "Si", "Si", "Si", "Si", "Si", "Si", "Si", "Si", "Si", "Si", "Si", "Si", "Si", "Si", "Si", "Si", "Si", "Si", "Si", "Si", "Si", "Si", "Si", "Si", "Si", "Si", "Si", "Si", "Si", "Si", "Si", "Si", "Si", "Si", "Si", "Si", "Si", "Si", "Si", "Si", "Si", "Si", "Si", "Si", "Si", "Si", "Si", "Si", "Si", "Si", "Si", "Si", "Si", "Si", "Si", "Si", "Si", "Si", "Si", "Si", "Si", "Si", "Si", "Si", "Si", "Si", "Si", "Si", "Si", "Si", "Si", "Si", "Si", "Si", "Si", "Si", "Si", "Si", "Si", "Si", "Si", "Si", "Si", "Si", "Si", "Si", "Si", "Si", "Si", "Si", "Si", "Si", "Si", "Ti", "Si", "Si", "Si", "In", "Ti", "Ti", "Ti", "In", "In", "Ti", "In", "In", "Ti", "In", "Ti", "In", "In", "In", "In", "In", "In", "In", "In", "In", "Ti", "Ti", "Ti", "In", "In", "In", "In", "In", "In", "Ti", "Ti", "Ti", "In", "In", "In"], "cartesian_positions_angstrom": [[-3.71, 7.818, -17.453], [-2.345, 10.358, -17.359], [-4.992, 5.283, -17.36], [-1.063, 6.382, -16.763], [0.291, 8.902, -16.725], [-2.431, 3.86, -16.729], [-4.693, 9.985, -15.72], [-3.432, 12.549, -15.614], [-0.013, 2.453, -15.584], [2.723, 7.527, -15.353], [-5.955, 7.415, -15.389], [1.391, 4.944, -15.355], [-3.145, 7.514, -14.541], [-1.762, 9.982, -14.377], [-4.412, 4.917, -14.291], [0.036, 7.364, -14.132], [-1.302, 4.924, -14.129], [1.182, 10.142, -14.086], [-6.032, 9.545, -13.532], [-4.214, 11.196, -13.561], [-4.25, 13.626, -13.013], [-5.829, 7.378, -12.749], [2.004, 8.161, -12.673], [-0.41, 2.892, -12.641], [0.775, 5.187, -12.514], [-1.807, 6.664, -12.358], [-0.618, 11.561, -11.588], [-3.068, 11.472, -11.488], [-3.851, 7.598, -11.471], [-0.006, 7.827, -11.411], [-3.842, 15.383, -11.247], [-0.058, 2.117, -10.317], [0.092, 5.785, -10.259], [-3.779, 9.598, -10.202], [-3.906, 5.681, -10.15], [-0.116, 9.756, -10.158], [-3.865, 13.326, -10.142], [-5.787, 9.704, -8.941], [-1.888, 5.68, -8.911], [-1.954, 1.983, -8.898], [1.916, 5.735, -8.801], [-1.942, 13.461, -8.775], [-1.955, 9.578, -8.734], [-5.792, 7.758, -7.525], [1.931, 7.719, -7.528], [-1.916, 7.603, -7.487], [-1.923, 3.838, -7.468], [-5.78, 11.528, -7.453], [-1.952, 11.531, -7.426], [3.842, 7.713, -6.138], [-0.009, 3.838, -6.108], [0.012, 7.685, -6.136], [-0.004, 11.54, -6.111], [-3.858, 7.691, -6.144], [-3.866, 11.536, -6.092], [0.0, 1.923, -4.76], [0.0, 5.77, -4.76], [0.0, 9.616, -4.76], [-3.846, 5.77, -4.76], [-3.846, 9.616, -4.76], [-3.846, 13.462, -4.76], [-1.923, 13.462, -3.4], [-5.77, 9.616, -3.4], [1.923, 5.77, -3.4], [1.923, 9.616, -3.4], [-1.923, 5.77, -3.4], [-1.923, 9.616, -3.4], [-5.77, 7.693, -2.04], [-5.77, 11.539, -2.04], [1.923, 7.693, -2.04], [-1.923, 3.846, -2.04], [-1.923, 7.693, -2.04], [-1.923, 11.539, -2.04], [0.0, 11.539, -0.68], [-3.846, 7.693, -0.68], [-3.846, 11.539, -0.68], [3.846, 7.693, -0.68], [0.0, 3.846, -0.68], [0.0, 7.693, -0.68], [-3.846, 5.77, 0.68], [-3.846, 9.616, 0.68], [-3.846, 13.462, 0.68], [0.0, 1.923, 0.68], [0.0, 5.77, 0.68], [0.0, 9.616, 0.68], [1.923, 9.616, 2.04], [-1.923, 5.77, 2.04], [-1.923, 9.616, 2.04], [-1.923, 13.462, 2.04], [-5.77, 9.616, 2.04], [1.923, 5.77, 2.04], [-1.923, 3.846, 3.4], [-1.923, 7.693, 3.4], [-1.923, 11.539, 3.4], [-5.77, 7.693, 3.4], [-5.77, 11.539, 3.4], [1.923, 7.693, 3.4], [3.846, 7.693, 4.76], [0.0, 3.846, 4.76], [0.0, 7.693, 4.76], [0.0, 11.539, 4.76], [-3.846, 7.693, 4.76], [-3.846, 11.539, 4.76], [0.017, 1.912, 6.104], [0.021, 5.783, 6.169], [-0.024, 9.598, 6.134], [-3.864, 5.765, 6.098], [-3.894, 9.602, 6.105], [-3.877, 13.486, 6.096], [-1.965, 13.46, 7.416], [1.94, 9.559, 7.47], [-1.967, 5.824, 7.459], [-5.786, 9.616, 7.499], [-1.995, 9.49, 7.475], [1.98, 5.787, 7.557], [-1.816, 3.838, 8.734], [-2.143, 11.524, 8.72], [-5.515, 7.667, 8.787], [-5.445, 11.514, 8.881], [1.973, 7.728, 8.993], [-2.253, 7.617, 9.037], [-0.146, 9.471, 9.28], [-3.877, 4.231, 9.735], [0.071, 4.432, 9.961], [-0.053, 6.928, 10.026], [0.22, 0.517, 10.655], [-5.582, 5.686, 10.793], [-3.17, 10.832, 10.857], [-4.169, 8.106, 10.827], [-4.702, 13.281, 11.206], [-5.953, 10.504, 11.369], [1.375, 8.128, 11.888], [-2.742, 5.742, 11.818], [-1.568, 8.371, 11.966], [-1.128, 3.16, 12.072], [-0.232, 10.826, 12.133], [0.116, 5.643, 12.288], [-5.277, 7.099, 13.361], [-2.672, 12.226, 13.417], [-3.942, 9.649, 13.494], [-0.196, 0.866, 13.831], [2.335, 6.036, 14.074], [1.027, 3.457, 14.113], [1.099, 10.074, 14.642], [-1.516, 4.964, 14.684], [-0.233, 7.533, 14.644], [-3.067, 14.102, 15.79], [-5.634, 8.931, 15.812], [-4.349, 11.512, 15.858], [-1.37, 11.481, 16.084], [-3.958, 6.364, 16.14], [-2.66, 8.918, 16.172], [-0.742, 1.243, 16.919], [0.537, 3.815, 17.058], [1.804, 6.393, 17.014], [-2.419, 3.84, 17.247], [-1.136, 6.402, 17.297], [0.144, 8.975, 17.257], [-3.465, 12.638, 18.377], [-5.981, 7.485, 18.39], [-4.753, 10.074, 18.437]]}}], "notes_on_the_results": {"notes": ["the search could add or remove atoms at the chemical potentials given, as if from a reservoir, and the interface energy includes what that gained; had the two crystals been their only source, with pure elements left over, the same cells would give 1.16 J/m², or less if those elements reacted in turn"]}, "run_times": ["structure search with the learned potential PET-MAD (161 atoms): 939 s on 16 vCPUs (AMD EPYC).", "r²SCAN relaxation in our DFT code (161 atoms): 170 s on 16 vCPUs (AMD EPYC).", "r²SCAN single point in our DFT code (161 atoms): 1,398 s on 16 vCPUs (Intel Xeon)."]}